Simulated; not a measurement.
{"material": "ScPt₃ on 4H-SiC(000-1)", "family": "contacts to silicon carbide", "design": {"semiconductor": "4H-SiC", "face": "(000-1)", "contact": "ScPt3"}, "name": "ScPt₃ on 4H-SiC(000-1)", "semiconductor": "4H-SiC", "semiconductor_face": "(000-1)", "contact": "ScPt3", "contact_structure": "relaxed from COD 1523300", "contact_space_group": "Pm-3m", "spin": "none, so any magnetic order is left out", "terminating_element": null, "segregated_element": null, "method": "Periodic cells of alternating semiconductor and contact, each with two interfaces and its own orientation of the contact, which takes the strain. The learned potential PET-MAD chose each cell's endings and arrangement. Our DFT code then relaxed all but the semiconductor's middle in r²SCAN (PAW, 480 eV). A barrier joins r²SCAN's Fermi level to the bulk's HSE06 band edges through the electrostatic potential in that middle, with spin–orbit coupling in the valence edge. It is the named face's, and the interface energy is the mean of that face's and the opposite one's. The interface energy is against the bulk semiconductor and the strained contact, whose strain energy is the learned potential's, at the chemical potentials given, which are in the middle of any range that is left free, and against the pure element for any added atoms. That with no reservoir has each cell at the potentials that favour it least, of those that the two crystals allow. A relaxation has settled once its forces are under 0.12 eV/Å and the next step promises under 0.03 eV, or once they are under 0.35 eV/Å and two steps have gained under 0.03 eV.", "check_against_measurements": {"summary": "This method failed its comparison with measurements on such contacts. Against 8 published barriers of cleanly laid or reacted contacts on bare 6H-SiC, it was 0.39 eV off (root mean square), and 0.18 eV too high on average. Seven more, on oxygen-covered 3C-SiC, were 0.71 eV too low. Over all 15, the difference between two contacts was 0.51 eV off, which is worse than the 0.41 eV of predicting none, and had the right sign in only 12 of 23 pairs that differ by 0.2 eV or more. Most compounds, and interface energies, are unchecked. The calculated gaps are 0.11 to 0.14 eV under the measured ones in Hara's thesis (Kyoto University). So these values are this method's, and aren't known to be a real contact's.", "properties": {}}, "notes": ["on this polar face the barrier is rough, as the potential's slope in the semiconductor's middle is followed in a straight line to the face", "every interface is clean and at 0 K; the search lets the outer 3 to 4 Å of each crystal mix, which for a reactive metal can take up most or all of the contact, as that may be only 11 Å thick", "the search is short and can miss the lowest arrangement, and the barriers have no image lowering or band bending", "the k-mesh is shifted to leave out the zone's centre, so states at a band's very edge aren't sampled; a negative barrier means that the Fermi level lies in the band, and its size is rough", "VASP supplied the band edges' small steps from the k-mesh to the true extrema, and the spin–orbit shift", "the search could add or remove outer atoms, so the element that meets the contact needn't be the one that usually ends this face"], "electron_barrier_eV": 1.08, "hole_barrier_eV": 2.06, "hse06_band_gap_eV": 3.14, "interface_energy_J_per_m2": 1.29, "interface_energy_with_no_reservoir_J_per_m2": 2.24, "values_are": "means over the cells", "cells_without_a_result": 0, "barrier_standard_error_eV": 0.19, "barrier_standard_error_is": "from the 0.27 eV by which such a contact's cells usually scatter", "chemical_potentials_against_the_elements_eV": {"Si": -0.36, "C": -0.36, "Sc": -2.26, "Pt": -0.75}, "cells": [{"contact_face": "(100)", "contact_strains_percent": [-1.6, -5.3], "area_angstrom2": 73.7, "formula": "C72Pt52Sc15Si83", "electron_barrier_eV": 1.0, "hole_barrier_eV": 2.13, "interface_energy_J_per_m2": 1.08, "rough_electron_barrier_at_the_opposite_face_eV": 1.83, "k_mesh": [6, 2, 1], "largest_force_eV_per_angstrom": 0.116, "relaxation_settled": true, "thickest_mixed_layer_angstrom": 0.6, "contact_atoms": 67, "contact_atoms_over_3.6_angstrom_from_the_semiconductors": 45, "structure_from_the_learned_potential": {"lattice_angstrom": [[4.614, 2.664, 0.0], [-9.227, 10.655, 0.0], [-3.497, 2.837, 36.848]], "species": ["Sc", "Sc", "Pt", "Pt", "Pt", "Pt", "Pt", "Sc", "Sc", "Sc", "Si", "Si", "Pt", "Pt", "Pt", "Pt", "Pt", "Pt", "Pt", "Pt", "Pt", "Si", "Si", "Si", "Si", "Si", "Si", "Si", "Si", "Si", "C", "C", "C", "C", "C", "C", "C", "C", "C", "Si", "Si", "Si", "Si", "Si", "Si", "Si", "Si", "Si", "C", "C", "C", "C", "C", "C", "C", "C", "C", "Si", "Si", "Si", "Si", "Si", "Si", "Si", "Si", "Si", "C", "C", "C", "C", "C", "C", "C", "C", "C", "Si", "Si", "Si", "Si", "Si", "Si", "Si", "Si", "Si", "C", "C", "C", "C", "C", "C", "C", "C", "C", "Si", "Si", "Si", "Si", "Si", "Si", "Si", "Si", "Si", "C", "C", "C", "C", "C", "C", "C", "C", "C", "Si", "Si", "Si", "Si", "Si", "Si", "Si", "Si", "Si", "C", "C", "C", "C", "C", "C", "C", "C", "C", "Si", "Si", "Si", "Si", "Si", "Si", "Si", "Si", "Si", "C", "C", "C", "C", "C", "C", "C", "C", "C", "Si", "Si", "Si", "Si", "Si", "Si", "Si", "Si", "Si", "C", "C", "C", "C", "C", "C", "C", "C", "C", "Si", "Si", "Si", "Si", "Si", "Si", "Si", "Si", "Si", "Pt", "Pt", "Pt", "Pt", "Pt", "Pt", "Pt", "Pt", "Pt", "Pt", "Pt", "Sc", "Pt", "Pt", "Sc", "Sc", "Sc", "Sc", "Pt", "Pt", "Pt", "Pt", "Pt", "Pt", "Pt", "Pt", "Pt", "Pt", "Sc", "Sc", "Sc", "Sc", "Sc", "Pt", "Pt", "Pt", "Pt", "Pt", "Pt", "Pt", "Pt", "Pt", "Pt", "Pt", "Pt", "Pt", "Pt", "Pt"], "cartesian_positions_angstrom": [[-5.663, 6.883, -15.313], [-1.676, 5.694, -15.073], [3.154, 2.281, -15.149], [-0.248, 3.418, -15.122], [-6.819, 9.328, -15.141], [-3.25, 8.062, -15.163], [0.488, 7.229, -15.117], [-4.533, 10.665, -14.981], [1.997, 4.832, -14.907], [0.875, 0.938, -14.91], [-3.842, 6.456, -13.28], [-2.826, 9.062, -13.0], [1.625, 2.804, -12.804], [-6.354, 10.962, -12.807], [0.043, 5.056, -12.774], [-1.097, 7.589, -12.794], [-5.036, 8.401, -12.804], [4.328, 2.578, -12.666], [-1.068, 2.481, -12.659], [-3.114, 11.27, -12.64], [-2.737, 4.596, -12.618], [-1.504, 7.961, -10.458], [-4.642, 8.034, -10.455], [-6.168, 10.695, -10.439], [1.535, 2.683, -10.429], [0.01, 5.307, -10.427], [-1.524, 2.633, -10.374], [-0.005, 0.011, -10.37], [-3.024, 5.288, -10.387], [-3.097, 10.702, -10.369], [-4.588, 6.229, -9.836], [-3.062, 8.882, -9.829], [1.53, 0.908, -9.761], [-1.519, 6.21, -9.758], [-6.157, 8.912, -9.755], [0.001, 3.55, -9.741], [1.542, 6.188, -9.739], [3.063, 3.54, -9.716], [-4.636, 11.549, -9.721], [-4.608, 6.224, -7.914], [-3.072, 8.88, -7.911], [-7.692, 11.552, -7.868], [-1.531, 6.216, -7.874], [0.002, 3.552, -7.861], [-6.151, 8.893, -7.873], [1.539, 6.21, -7.855], [3.068, 3.549, -7.846], [-4.622, 11.547, -7.85], [-6.149, 7.104, -7.276], [-3.075, 7.108, -7.271], [0.002, 7.116, -7.26], [-4.605, 9.765, -7.252], [-1.538, 4.442, -7.243], [-7.691, 9.774, -7.244], [-0.004, 1.777, -7.235], [1.533, 4.44, -7.228], [-6.159, 12.43, -7.226], [-0.0, 1.777, -5.347], [-7.688, 9.769, -5.353], [-6.154, 12.429, -5.343], [-6.15, 7.103, -5.369], [-4.607, 9.765, -5.358], [0.001, 7.112, -5.36], [-3.075, 7.107, -5.367], [1.536, 4.442, -5.344], [-1.538, 4.443, -5.352], [1.536, 0.887, -4.713], [-6.148, 8.878, -4.725], [-4.612, 11.541, -4.719], [-4.612, 6.221, -4.726], [-3.071, 8.879, -4.725], [-3.078, 3.557, -4.719], [-1.537, 6.221, -4.725], [3.074, 3.552, -4.714], [-0.002, 3.554, -4.714], [1.538, 0.888, -2.832], [-6.152, 8.879, -2.832], [-4.614, 11.543, -2.832], [-4.614, 6.215, -2.832], [-3.076, 8.879, -2.832], [-3.076, 3.552, -2.832], [-1.538, 6.215, -2.832], [3.076, 3.552, -2.832], [0.0, 3.552, -2.832], [-6.152, 10.655, -2.209], [-4.614, 7.991, -2.209], [-3.076, 10.655, -2.209], [-3.076, 5.327, -2.209], [-1.538, 7.991, -2.209], [-1.538, 2.664, -2.209], [0.0, 5.327, -2.209], [0.0, 0.0, -2.209], [1.538, 2.664, -2.209], [-6.152, 10.655, -0.315], [-4.614, 7.991, -0.315], [-3.076, 10.655, -0.315], [-3.076, 5.327, -0.315], [-1.538, 7.991, -0.315], [-1.538, 2.664, -0.315], [0.0, 5.327, -0.315], [0.0, 0.0, -0.315], [1.538, 2.664, -0.315], [1.538, 0.888, 0.315], [-6.152, 8.879, 0.315], [-4.614, 11.543, 0.315], [-4.614, 6.215, 0.315], [-3.076, 8.879, 0.315], [-3.076, 3.552, 0.315], [-1.538, 6.215, 0.315], [3.076, 3.552, 0.315], [0.0, 3.552, 0.315], [1.538, 0.888, 2.203], [-6.152, 8.879, 2.203], [-4.614, 11.543, 2.203], [-4.614, 6.215, 2.203], [-3.076, 8.879, 2.203], [-3.076, 3.552, 2.203], [-1.538, 6.215, 2.203], [3.076, 3.552, 2.203], [0.0, 3.552, 2.203], [0.0, 1.776, 2.826], [-7.69, 9.767, 2.826], [-6.152, 12.431, 2.826], [-6.152, 7.103, 2.826], [-4.614, 9.767, 2.826], [0.0, 7.103, 2.826], [-3.076, 7.103, 2.826], [1.538, 4.44, 2.826], [-1.538, 4.44, 2.826], [0.0, 1.77, 4.712], [-7.686, 9.764, 4.727], [-6.141, 12.427, 4.723], [-6.15, 7.114, 4.722], [-4.614, 9.771, 4.727], [-0.007, 7.11, 4.709], [-3.08, 7.106, 4.712], [1.54, 4.429, 4.71], [-1.543, 4.436, 4.708], [1.542, 0.888, 5.345], [-6.147, 8.887, 5.389], [-4.604, 11.542, 5.389], [-4.618, 6.225, 5.366], [-3.073, 8.881, 5.345], [-3.09, 3.543, 5.325], [-1.543, 6.216, 5.341], [3.082, 3.542, 5.367], [-0.002, 3.546, 5.341], [1.507, 6.196, 7.192], [-3.066, 8.878, 7.218], [1.542, 0.895, 7.219], [-1.551, 6.204, 7.215], [-0.013, 3.543, 7.216], [3.086, 3.54, 7.26], [-4.617, 6.227, 7.259], [-6.135, 8.895, 7.295], [-4.59, 11.545, 7.296], [-1.563, 2.659, 7.811], [-3.091, 5.306, 7.812], [-1.533, 7.976, 7.858], [1.529, 2.671, 7.859], [-0.028, 5.309, 7.855], [-3.044, 10.636, 7.902], [-6.15, 10.688, 7.905], [-4.591, 8.007, 7.912], [-9.201, 10.662, 7.913], [-1.755, 2.964, 9.636], [-2.922, 4.993, 9.64], [-1.672, 8.035, 9.727], [1.511, 2.516, 9.731], [-0.312, 5.146, 9.719], [-2.964, 10.257, 9.765], [-6.438, 10.951, 9.766], [-4.319, 8.203, 9.791], [-8.894, 10.808, 9.793], [-2.979, 6.715, 11.119], [-0.296, 2.058, 11.119], [1.391, 4.457, 11.144], [-0.055, 6.962, 11.147], [-7.509, 9.392, 11.23], [-4.849, 10.107, 11.238], [-5.74, 7.083, 11.258], [3.273, 2.138, 11.264], [-2.993, 10.003, 13.429], [-6.658, 11.02, 13.431], [-0.159, 5.221, 13.414], [-2.452, 3.89, 13.22], [-3.991, 6.194, 13.511], [3.385, 4.068, 13.509], [1.126, 2.717, 13.49], [-1.675, 7.576, 13.496], [-5.287, 8.637, 13.567], [-4.373, 12.37, 13.564], [-0.72, 3.319, 15.454], [2.981, 2.228, 15.551], [-3.461, 8.091, 15.537], [0.23, 7.024, 15.538], [-7.146, 9.168, 15.554], [-2.076, 5.682, 15.463], [1.595, 4.646, 15.531], [-4.836, 10.495, 15.553], [-5.781, 6.76, 15.558], [0.68, 0.906, 15.528], [-2.55, 3.839, 17.611], [1.115, 2.797, 17.566], [-5.303, 8.609, 17.615], [-1.596, 7.548, 17.603], [-4.398, 12.354, 17.619], [-0.24, 5.17, 17.586], [-1.179, 1.449, 17.586], [-3.0, 9.943, 17.615], [-3.918, 6.234, 17.609], [-6.706, 11.029, 17.601], [-0.702, 3.309, 19.638], [2.934, 2.258, 19.662], [-3.413, 8.109, 19.693], [0.239, 7.034, 19.734], [-7.169, 9.13, 19.633], [-2.067, 5.702, 19.629], [1.6, 4.649, 19.719], [-4.875, 10.465, 19.67], [-5.728, 6.763, 19.734], [0.662, 0.917, 19.631]]}, "structure_relaxed_in_r2scan": {"lattice_angstrom": [[4.614, 2.664, 0.0], [-9.227, 10.655, 0.0], [-3.533, 2.881, 36.835]], "species": ["Sc", "Sc", "Pt", "Pt", "Pt", "Pt", "Pt", "Sc", "Sc", "Sc", "Si", "Si", "Pt", "Pt", "Pt", "Pt", "Pt", "Pt", "Pt", "Pt", "Pt", "Si", "Si", "Si", "Si", "Si", "Si", "Si", "Si", "Si", "C", "C", "C", "C", "C", "C", "C", "C", "C", "Si", "Si", "Si", "Si", "Si", "Si", "Si", "Si", "Si", "C", "C", "C", "C", "C", "C", "C", "C", "C", "Si", "Si", "Si", "Si", "Si", "Si", "Si", "Si", "Si", "C", "C", "C", "C", "C", "C", "C", "C", "C", "Si", "Si", "Si", "Si", "Si", "Si", "Si", "Si", "Si", "C", "C", "C", "C", "C", "C", "C", "C", "C", "Si", "Si", "Si", "Si", "Si", "Si", "Si", "Si", "Si", "C", "C", "C", "C", "C", "C", "C", "C", "C", "Si", "Si", "Si", "Si", "Si", "Si", "Si", "Si", "Si", "C", "C", "C", "C", "C", "C", "C", "C", "C", "Si", "Si", "Si", "Si", "Si", "Si", "Si", "Si", "Si", "C", "C", "C", "C", "C", "C", "C", "C", "C", "Si", "Si", "Si", "Si", "Si", "Si", "Si", "Si", "Si", "C", "C", "C", "C", "C", "C", "C", "C", "C", "Si", "Si", "Si", "Si", "Si", "Si", "Si", "Si", "Si", "Pt", "Pt", "Pt", "Pt", "Pt", "Pt", "Pt", "Pt", "Pt", "Pt", "Pt", "Sc", "Pt", "Pt", "Sc", "Sc", "Sc", "Sc", "Pt", "Pt", "Pt", "Pt", "Pt", "Pt", "Pt", "Pt", "Pt", "Pt", "Sc", "Sc", "Sc", "Sc", "Sc", "Pt", "Pt", "Pt", "Pt", "Pt", "Pt", "Pt", "Pt", "Pt", "Pt", "Pt", "Pt", "Pt", "Pt", "Pt"], "cartesian_positions_angstrom": [[-5.62, 6.817, -15.302], [-1.679, 5.68, -15.077], [3.2, 2.236, -15.098], [-0.247, 3.384, -15.073], [-6.773, 9.263, -15.098], [-3.229, 8.029, -15.121], [0.512, 7.18, -15.069], [-4.491, 10.606, -15.017], [2.0, 4.782, -14.954], [0.92, 0.898, -14.954], [-3.864, 6.387, -13.239], [-2.854, 9.056, -12.952], [1.636, 2.787, -12.807], [-6.345, 10.996, -12.844], [0.082, 5.053, -12.793], [-1.153, 7.573, -12.827], [-5.052, 8.378, -12.871], [4.38, 2.595, -12.641], [-1.077, 2.419, -12.658], [-3.099, 11.266, -12.617], [-2.654, 4.582, -12.599], [-1.511, 7.968, -10.463], [-4.654, 8.039, -10.466], [-6.185, 10.701, -10.441], [1.536, 2.689, -10.417], [0.001, 5.321, -10.428], [-1.53, 2.654, -10.372], [-0.008, 0.021, -10.343], [-3.027, 5.31, -10.387], [-3.103, 10.703, -10.354], [-4.595, 6.239, -9.841], [-3.072, 8.889, -9.825], [1.522, 0.921, -9.748], [-1.52, 6.222, -9.753], [-6.165, 8.925, -9.752], [-0.001, 3.561, -9.748], [1.534, 6.2, -9.748], [3.06, 3.555, -9.714], [-4.65, 11.558, -9.724], [-4.609, 6.231, -7.921], [-3.075, 8.886, -7.915], [-7.697, 11.557, -7.862], [-1.534, 6.227, -7.876], [-0.005, 3.561, -7.861], [-6.155, 8.903, -7.874], [1.532, 6.218, -7.86], [3.064, 3.558, -7.841], [-4.63, 11.551, -7.85], [-6.15, 7.112, -7.277], [-3.078, 7.116, -7.267], [-0.0, 7.123, -7.255], [-4.608, 9.771, -7.247], [-1.543, 4.45, -7.241], [-7.698, 9.778, -7.238], [-0.007, 1.786, -7.229], [1.528, 4.448, -7.223], [-6.163, 12.438, -7.22], [-0.002, 1.781, -5.343], [-7.691, 9.771, -5.35], [-6.156, 12.432, -5.34], [-6.153, 7.104, -5.372], [-4.61, 9.768, -5.357], [-0.002, 7.116, -5.36], [-3.077, 7.108, -5.368], [1.534, 4.444, -5.34], [-1.541, 4.444, -5.352], [1.534, 0.889, -4.71], [-6.15, 8.879, -4.722], [-4.615, 11.544, -4.714], [-4.615, 6.224, -4.723], [-3.074, 8.88, -4.723], [-3.081, 3.559, -4.716], [-1.538, 6.222, -4.723], [3.074, 3.555, -4.711], [-0.005, 3.556, -4.712], [1.538, 0.888, -2.832], [-6.152, 8.879, -2.832], [-4.614, 11.543, -2.832], [-4.614, 6.215, -2.832], [-3.076, 8.879, -2.832], [-3.076, 3.552, -2.832], [-1.538, 6.215, -2.832], [3.076, 3.552, -2.832], [0.0, 3.552, -2.832], [-6.152, 10.655, -2.209], [-4.614, 7.991, -2.209], [-3.076, 10.655, -2.209], [-3.076, 5.327, -2.209], [-1.538, 7.991, -2.209], [-1.538, 2.664, -2.209], [0.0, 5.327, -2.209], [0.0, 0.0, -2.209], [1.538, 2.664, -2.209], [-6.152, 10.655, -0.315], [-4.614, 7.991, -0.315], [-3.076, 10.655, -0.315], [-3.076, 5.327, -0.315], [-1.538, 7.991, -0.315], [-1.538, 2.664, -0.315], [0.0, 5.327, -0.315], [0.0, 0.0, -0.315], [1.538, 2.664, -0.315], [1.538, 0.888, 0.315], [-6.152, 8.879, 0.315], [-4.614, 11.543, 0.315], [-4.614, 6.215, 0.315], [-3.076, 8.879, 0.315], [-3.076, 3.552, 0.315], [-1.538, 6.215, 0.315], [3.076, 3.552, 0.315], [0.0, 3.552, 0.315], [1.538, 0.888, 2.203], [-6.152, 8.879, 2.203], [-4.614, 11.543, 2.203], [-4.614, 6.215, 2.203], [-3.076, 8.879, 2.203], [-3.076, 3.552, 2.203], [-1.538, 6.215, 2.203], [3.076, 3.552, 2.203], [0.0, 3.552, 2.203], [0.0, 1.776, 2.826], [-7.69, 9.767, 2.826], [-6.152, 12.431, 2.826], [-6.152, 7.103, 2.826], [-4.614, 9.767, 2.826], [0.0, 7.103, 2.826], [-3.076, 7.103, 2.826], [1.538, 4.44, 2.826], [-1.538, 4.44, 2.826], [0.001, 1.771, 4.713], [-7.682, 9.762, 4.727], [-6.14, 12.427, 4.724], [-6.149, 7.114, 4.724], [-4.611, 9.774, 4.727], [-0.005, 7.109, 4.709], [-3.079, 7.103, 4.713], [1.541, 4.429, 4.709], [-1.541, 4.437, 4.708], [1.542, 0.888, 5.338], [-6.142, 8.887, 5.385], [-4.602, 11.545, 5.385], [-4.616, 6.222, 5.36], [-3.072, 8.878, 5.338], [-3.088, 3.542, 5.322], [-1.539, 6.215, 5.336], [3.083, 3.546, 5.36], [-0.001, 3.548, 5.336], [1.508, 6.196, 7.187], [-3.062, 8.879, 7.211], [1.547, 0.896, 7.211], [-1.547, 6.209, 7.211], [-0.007, 3.543, 7.212], [3.084, 3.544, 7.257], [-4.614, 6.223, 7.257], [-6.131, 8.892, 7.296], [-4.589, 11.55, 7.296], [-1.56, 2.667, 7.811], [-3.082, 5.303, 7.812], [-1.532, 7.979, 7.846], [1.533, 2.67, 7.848], [-0.03, 5.307, 7.847], [-3.044, 10.636, 7.896], [-6.148, 10.687, 7.895], [-4.584, 8.002, 7.901], [-9.2, 10.671, 7.9], [-1.754, 2.94, 9.646], [-2.939, 4.997, 9.646], [-1.679, 8.052, 9.72], [1.526, 2.5, 9.722], [-0.277, 5.162, 9.719], [-2.967, 10.262, 9.754], [-6.432, 10.938, 9.753], [-4.285, 8.171, 9.781], [-8.9, 10.84, 9.779], [-2.939, 6.7, 11.128], [-0.278, 2.085, 11.128], [1.399, 4.447, 11.152], [-0.053, 6.969, 11.151], [-7.533, 9.405, 11.226], [-4.845, 10.07, 11.23], [-5.758, 7.107, 11.24], [3.288, 2.101, 11.239], [-3.016, 9.982, 13.39], [-6.689, 11.017, 13.389], [-0.191, 5.206, 13.384], [-2.495, 3.872, 13.391], [-3.989, 6.207, 13.476], [3.388, 4.067, 13.473], [1.126, 2.729, 13.524], [-1.667, 7.582, 13.529], [-5.31, 8.638, 13.584], [-4.388, 12.364, 13.581], [-0.72, 3.316, 15.481], [2.976, 2.23, 15.543], [-3.463, 8.095, 15.536], [0.215, 7.03, 15.536], [-7.168, 9.161, 15.551], [-2.085, 5.691, 15.488], [1.589, 4.642, 15.526], [-4.856, 10.489, 15.55], [-5.782, 6.766, 15.547], [0.673, 0.908, 15.524], [-2.548, 3.847, 17.618], [1.121, 2.795, 17.59], [-5.309, 8.614, 17.619], [-1.601, 7.555, 17.629], [-4.405, 12.355, 17.617], [-0.236, 5.175, 17.607], [-1.176, 1.451, 17.595], [-2.999, 9.943, 17.615], [-3.922, 6.24, 17.617], [-6.713, 11.027, 17.599], [-0.699, 3.309, 19.666], [2.941, 2.249, 19.659], [-3.43, 8.114, 19.703], [0.239, 7.033, 19.747], [-7.172, 9.131, 19.651], [-2.073, 5.71, 19.67], [1.608, 4.648, 19.742], [-4.877, 10.461, 19.674], [-5.737, 6.761, 19.743], [0.666, 0.913, 19.641]]}}, {"contact_face": "(110)", "contact_strains_percent": [3.1, -5.3], "area_angstrom2": 65.5, "formula": "C64Pt42Sc12Si72", "electron_barrier_eV": 1.16, "hole_barrier_eV": 1.98, "interface_energy_J_per_m2": 1.5, "rough_electron_barrier_at_the_opposite_face_eV": 1.97, "k_mesh": [6, 2, 1], "largest_force_eV_per_angstrom": 0.072, "relaxation_settled": true, "thickest_mixed_layer_angstrom": 0.0, "contact_atoms": 54, "contact_atoms_over_3.6_angstrom_from_the_semiconductors": 36, "structure_from_the_learned_potential": {"lattice_angstrom": [[4.614, 2.664, 0.0], [-6.152, 10.655, 0.0], [3.149, -2.922, 35.294]], "species": ["Pt", "Pt", "Pt", "Pt", "Pt", "Pt", "Pt", "Pt", "Pt", "Sc", "Sc", "Sc", "Pt", "Pt", "Pt", "Pt", "Pt", "Pt", "Si", "Si", "Si", "Si", "Si", "Si", "Si", "Si", "C", "C", "C", "C", "C", "C", "C", "C", "Si", "Si", "Si", "Si", "Si", "Si", "Si", "Si", "C", "C", "C", "C", "C", "C", "C", "C", "Si", "Si", "Si", "Si", "Si", "Si", "Si", "Si", "C", "C", "C", "C", "C", "C", "C", "C", "Si", "Si", "Si", "Si", "Si", "Si", "Si", "Si", "C", "C", "C", "C", "C", "C", "C", "C", "Si", "Si", "Si", "Si", "Si", "Si", "Si", "Si", "C", "C", "C", "C", "C", "C", "C", "C", "Si", "Si", "Si", "Si", "Si", "Si", "Si", "Si", "C", "C", "C", "C", "C", "C", "C", "C", "Si", "Si", "Si", "Si", "Si", "Si", "Si", "Si", "C", "C", "C", "C", "C", "C", "C", "C", "Si", "Si", "Si", "Si", "Si", "Si", "Si", "Si", "C", "C", "C", "C", "C", "C", "C", "C", "Si", "Si", "Si", "Si", "Si", "Si", "Si", "Si", "Pt", "Pt", "Pt", "Pt", "Pt", "Pt", "Pt", "Sc", "Pt", "Pt", "Sc", "Sc", "Pt", "Pt", "Pt", "Pt", "Pt", "Pt", "Sc", "Pt", "Sc", "Pt", "Sc", "Pt", "Pt", "Pt", "Pt", "Pt", "Pt", "Pt", "Sc", "Pt", "Sc", "Pt", "Sc", "Pt"], "cartesian_positions_angstrom": [[-0.333, 6.038, -15.489], [-2.64, 4.694, -15.487], [1.731, 2.465, -15.448], [-4.698, 8.26, -15.447], [-2.382, 9.592, -15.404], [-0.587, 1.13, -15.397], [-2.478, 7.152, -14.053], [-0.497, 3.566, -14.039], [-4.562, 10.698, -13.956], [1.821, 4.922, -13.94], [-0.187, 8.469, -13.926], [-2.25, 12.018, -13.845], [-4.679, 8.202, -12.671], [1.72, 2.537, -12.666], [-2.662, 4.771, -12.672], [-0.314, 5.94, -12.671], [-2.424, 9.482, -12.476], [-0.55, 1.257, -12.47], [0.003, 5.379, -10.448], [1.555, 7.958, -10.449], [-1.582, 8.09, -10.454], [-1.475, 2.577, -10.443], [-3.032, 10.595, -10.419], [4.57, 2.732, -10.417], [-4.622, 8.014, -10.39], [1.579, 2.667, -10.386], [0.006, 3.569, -9.816], [-1.556, 6.268, -9.807], [0.006, 8.875, -9.802], [-4.592, 11.518, -9.798], [1.581, 6.178, -9.784], [-1.554, 11.58, -9.781], [-3.099, 8.873, -9.67], [3.067, 3.544, -9.646], [-1.544, 6.235, -7.906], [0.001, 3.561, -7.903], [0.003, 8.877, -7.899], [-4.608, 11.534, -7.888], [1.553, 6.205, -7.894], [-1.547, 11.558, -7.88], [-3.081, 8.878, -7.826], [3.072, 3.553, -7.812], [0.006, 7.102, -7.273], [-1.534, 4.451, -7.272], [-1.531, 9.774, -7.253], [0.011, 1.786, -7.25], [-3.08, 7.096, -7.24], [-4.625, 9.772, -7.233], [1.528, 4.444, -7.234], [-3.082, 12.422, -7.229], [-3.077, 12.426, -5.345], [0.006, 1.784, -5.354], [-1.532, 9.77, -5.357], [-4.619, 9.771, -5.347], [0.001, 7.105, -5.369], [-3.076, 7.098, -5.353], [1.532, 4.445, -5.35], [-1.537, 4.445, -5.368], [-1.538, 11.542, -4.713], [1.536, 0.89, -4.712], [-0.0, 8.877, -4.719], [-3.075, 8.88, -4.722], [1.538, 6.222, -4.723], [-1.534, 6.216, -4.723], [3.076, 3.554, -4.722], [-0.003, 3.556, -4.718], [-1.538, 11.543, -2.832], [1.538, 0.888, -2.832], [0.0, 8.879, -2.832], [-3.076, 8.879, -2.832], [1.538, 6.215, -2.832], [-1.538, 6.215, -2.832], [3.076, 3.552, -2.832], [0.0, 3.552, -2.832], [0.0, 10.655, -2.209], [-3.076, 10.655, -2.209], [-3.076, 5.327, -2.209], [-1.538, 7.991, -2.209], [-1.538, 2.664, -2.209], [0.0, 5.327, -2.209], [0.0, 0.0, -2.209], [1.538, 2.664, -2.209], [0.0, 10.655, -0.315], [-3.076, 10.655, -0.315], [-3.076, 5.327, -0.315], [-1.538, 7.991, -0.315], [-1.538, 2.664, -0.315], [0.0, 5.327, -0.315], [0.0, 0.0, -0.315], [1.538, 2.664, -0.315], [-1.538, 11.543, 0.315], [1.538, 0.888, 0.315], [0.0, 8.879, 0.315], [-3.076, 8.879, 0.315], [1.538, 6.215, 0.315], [-1.538, 6.215, 0.315], [3.076, 3.552, 0.315], [0.0, 3.552, 0.315], [-1.538, 11.543, 2.203], [1.538, 0.888, 2.203], [0.0, 8.879, 2.203], [-3.076, 8.879, 2.203], [1.538, 6.215, 2.203], [-1.538, 6.215, 2.203], [3.076, 3.552, 2.203], [0.0, 3.552, 2.203], [-3.076, 12.431, 2.826], [0.0, 1.776, 2.826], [-1.538, 9.767, 2.826], [-4.614, 9.767, 2.826], [0.0, 7.103, 2.826], [-3.076, 7.103, 2.826], [1.538, 4.44, 2.826], [-1.538, 4.44, 2.826], [-3.071, 12.435, 4.726], [0.001, 1.772, 4.72], [-1.541, 9.773, 4.711], [-4.611, 9.773, 4.724], [0.003, 7.093, 4.703], [-3.08, 7.112, 4.719], [1.545, 4.427, 4.725], [-1.541, 4.443, 4.707], [-1.537, 11.548, 5.358], [1.544, 0.891, 5.365], [-0.014, 8.864, 5.323], [-3.069, 8.894, 5.377], [1.549, 6.201, 5.342], [-1.54, 6.228, 5.346], [3.093, 3.548, 5.396], [-0.018, 3.548, 5.341], [-0.019, 8.838, 7.187], [-0.04, 3.554, 7.213], [1.558, 6.192, 7.221], [-1.544, 6.234, 7.228], [-1.519, 11.543, 7.242], [1.55, 0.902, 7.252], [-3.073, 8.899, 7.276], [3.1, 3.539, 7.31], [-0.003, 10.613, 7.777], [-3.067, 5.3, 7.774], [-0.006, 5.349, 7.801], [1.499, 2.681, 7.82], [-3.058, 10.704, 7.931], [-6.082, 10.626, 7.939], [-1.559, 7.991, 7.957], [3.065, 5.317, 7.973], [0.205, 10.171, 9.544], [1.373, 8.22, 9.595], [1.245, 3.072, 9.614], [0.157, 5.135, 9.634], [-3.081, 10.971, 9.83], [-5.725, 10.518, 9.84], [-1.843, 7.941, 9.917], [2.866, 5.144, 9.946], [2.977, 2.436, 10.971], [-3.965, 9.146, 11.073], [-1.48, 5.825, 11.104], [1.249, 6.538, 11.156], [-1.374, 9.987, 11.21], [0.181, 1.793, 11.227], [-3.705, 6.495, 12.687], [0.697, 4.183, 12.737], [-1.217, 12.624, 12.83], [-1.62, 2.883, 12.907], [-1.381, 7.823, 12.894], [-3.534, 11.287, 12.929], [-1.498, 5.376, 14.06], [0.818, 6.68, 14.102], [-1.3, 10.194, 14.149], [-3.623, 8.873, 14.161], [2.806, 3.088, 14.155], [0.492, 1.774, 14.177], [-1.673, 2.909, 15.653], [0.636, 4.241, 15.543], [-3.703, 6.425, 15.571], [-1.402, 7.769, 15.607], [-5.774, 9.979, 15.634], [-3.468, 11.309, 15.633], [2.809, 3.115, 16.998], [0.505, 1.786, 16.999], [0.765, 6.672, 17.0], [-1.542, 5.345, 16.984], [-1.27, 10.193, 17.004], [-3.582, 8.864, 17.024], [0.631, 4.24, 18.441], [-1.673, 2.908, 18.45], [-1.409, 7.767, 18.501], [-3.714, 6.433, 18.466], [-3.455, 11.3, 18.471], [-5.768, 9.974, 18.448]]}, "structure_relaxed_in_r2scan": {"lattice_angstrom": [[4.614, 2.664, 0.0], [-6.152, 10.655, 0.0], [3.151, -2.917, 35.257]], "species": ["Pt", "Pt", "Pt", "Pt", "Pt", "Pt", "Pt", "Pt", "Pt", "Sc", "Sc", "Sc", "Pt", "Pt", "Pt", "Pt", "Pt", "Pt", "Si", "Si", "Si", "Si", "Si", "Si", "Si", "Si", "C", "C", "C", "C", "C", "C", "C", "C", "Si", "Si", "Si", "Si", "Si", "Si", "Si", "Si", "C", "C", "C", "C", "C", "C", "C", "C", "Si", "Si", "Si", "Si", "Si", "Si", "Si", "Si", "C", "C", "C", "C", "C", "C", "C", "C", "Si", "Si", "Si", "Si", "Si", "Si", "Si", "Si", "C", "C", "C", "C", "C", "C", "C", "C", "Si", "Si", "Si", "Si", "Si", "Si", "Si", "Si", "C", "C", "C", "C", "C", "C", "C", "C", "Si", "Si", "Si", "Si", "Si", "Si", "Si", "Si", "C", "C", "C", "C", "C", "C", "C", "C", "Si", "Si", "Si", "Si", "Si", "Si", "Si", "Si", "C", "C", "C", "C", "C", "C", "C", "C", "Si", "Si", "Si", "Si", "Si", "Si", "Si", "Si", "C", "C", "C", "C", "C", "C", "C", "C", "Si", "Si", "Si", "Si", "Si", "Si", "Si", "Si", "Pt", "Pt", "Pt", "Pt", "Pt", "Pt", "Pt", "Sc", "Pt", "Pt", "Sc", "Sc", "Pt", "Pt", "Pt", "Pt", "Pt", "Pt", "Sc", "Pt", "Sc", "Pt", "Sc", "Pt", "Pt", "Pt", "Pt", "Pt", "Pt", "Pt", "Sc", "Pt", "Sc", "Pt", "Sc", "Pt"], "cartesian_positions_angstrom": [[-0.346, 6.044, -15.478], [-2.63, 4.685, -15.478], [1.716, 2.451, -15.45], [-4.69, 8.272, -15.456], [-2.379, 9.594, -15.396], [-0.599, 1.125, -15.396], [-2.459, 7.157, -14.05], [-0.516, 3.554, -14.036], [-4.567, 10.699, -13.969], [1.808, 4.911, -13.956], [-0.178, 8.476, -13.937], [-2.254, 12.017, -13.866], [-4.698, 8.194, -12.699], [1.729, 2.544, -12.684], [-2.672, 4.757, -12.67], [-0.306, 5.924, -12.667], [-2.422, 9.474, -12.46], [-0.557, 1.257, -12.47], [0.006, 5.363, -10.431], [1.545, 7.958, -10.437], [-1.586, 8.091, -10.443], [-1.478, 2.562, -10.433], [-3.038, 10.603, -10.405], [4.561, 2.735, -10.408], [-4.633, 8.007, -10.39], [1.576, 2.665, -10.377], [0.007, 3.561, -9.812], [-1.557, 6.269, -9.82], [0.003, 8.875, -9.8], [-4.595, 11.521, -9.799], [1.581, 6.173, -9.788], [-1.556, 11.581, -9.784], [-3.113, 8.87, -9.681], [3.057, 3.536, -9.633], [-1.541, 6.238, -7.905], [0.003, 3.56, -7.896], [0.004, 8.876, -7.897], [-4.606, 11.535, -7.883], [1.558, 6.2, -7.892], [-1.547, 11.561, -7.88], [-3.085, 8.877, -7.83], [3.071, 3.551, -7.806], [0.009, 7.101, -7.272], [-1.533, 4.452, -7.271], [-1.532, 9.773, -7.256], [0.012, 1.785, -7.245], [-3.078, 7.097, -7.239], [-4.624, 9.771, -7.23], [1.53, 4.444, -7.225], [-3.081, 12.422, -7.221], [-3.077, 12.425, -5.341], [0.008, 1.782, -5.352], [-1.532, 9.77, -5.358], [-4.619, 9.77, -5.345], [0.003, 7.103, -5.367], [-3.075, 7.098, -5.352], [1.533, 4.445, -5.345], [-1.536, 4.446, -5.366], [-1.537, 11.541, -4.711], [1.537, 0.888, -4.709], [0.0, 8.877, -4.72], [-3.074, 8.88, -4.721], [1.541, 6.221, -4.721], [-1.534, 6.218, -4.722], [3.078, 3.554, -4.719], [-0.003, 3.556, -4.716], [-1.538, 11.543, -2.832], [1.538, 0.888, -2.832], [0.0, 8.879, -2.832], [-3.076, 8.879, -2.832], [1.538, 6.215, -2.832], [-1.538, 6.215, -2.832], [3.076, 3.552, -2.832], [0.0, 3.552, -2.832], [0.0, 10.655, -2.209], [-3.076, 10.655, -2.209], [-3.076, 5.327, -2.209], [-1.538, 7.991, -2.209], [-1.538, 2.664, -2.209], [0.0, 5.327, -2.209], [0.0, 0.0, -2.209], [1.538, 2.664, -2.209], [0.0, 10.655, -0.315], [-3.076, 10.655, -0.315], [-3.076, 5.327, -0.315], [-1.538, 7.991, -0.315], [-1.538, 2.664, -0.315], [0.0, 5.327, -0.315], [0.0, 0.0, -0.315], [1.538, 2.664, -0.315], [-1.538, 11.543, 0.315], [1.538, 0.888, 0.315], [0.0, 8.879, 0.315], [-3.076, 8.879, 0.315], [1.538, 6.215, 0.315], [-1.538, 6.215, 0.315], [3.076, 3.552, 0.315], [0.0, 3.552, 0.315], [-1.538, 11.543, 2.203], [1.538, 0.888, 2.203], [0.0, 8.879, 2.203], [-3.076, 8.879, 2.203], [1.538, 6.215, 2.203], [-1.538, 6.215, 2.203], [3.076, 3.552, 2.203], [0.0, 3.552, 2.203], [-3.076, 12.431, 2.826], [0.0, 1.776, 2.826], [-1.538, 9.767, 2.826], [-4.614, 9.767, 2.826], [0.0, 7.103, 2.826], [-3.076, 7.103, 2.826], [1.538, 4.44, 2.826], [-1.538, 4.44, 2.826], [-3.073, 12.432, 4.727], [-0.002, 1.771, 4.722], [-1.542, 9.769, 4.713], [-4.614, 9.771, 4.726], [0.002, 7.092, 4.704], [-3.08, 7.11, 4.722], [1.543, 4.429, 4.726], [-1.544, 4.445, 4.709], [-1.54, 11.544, 5.356], [1.54, 0.889, 5.363], [-0.014, 8.861, 5.319], [-3.072, 8.893, 5.376], [1.548, 6.202, 5.34], [-1.54, 6.229, 5.346], [3.09, 3.547, 5.394], [-0.019, 3.549, 5.337], [-0.016, 8.841, 7.183], [-0.039, 3.556, 7.211], [1.555, 6.193, 7.222], [-1.547, 6.237, 7.232], [-1.525, 11.54, 7.244], [1.544, 0.9, 7.254], [-3.077, 8.899, 7.279], [3.096, 3.538, 7.312], [-0.006, 10.611, 7.769], [-3.068, 5.302, 7.764], [-0.009, 5.349, 7.8], [1.495, 2.68, 7.816], [-3.067, 10.707, 7.935], [-6.085, 10.62, 7.942], [-1.561, 7.997, 7.955], [3.063, 5.316, 7.968], [0.199, 10.168, 9.54], [1.373, 8.228, 9.584], [1.241, 3.063, 9.614], [0.152, 5.128, 9.637], [-3.053, 10.98, 9.844], [-5.732, 10.494, 9.85], [-1.869, 7.941, 9.927], [2.858, 5.141, 9.952], [2.971, 2.472, 10.99], [-3.941, 9.149, 11.064], [-1.488, 5.784, 11.128], [1.209, 6.546, 11.157], [-1.353, 9.997, 11.236], [0.2, 1.785, 11.223], [-3.701, 6.505, 12.701], [0.698, 4.196, 12.778], [-1.201, 12.62, 12.845], [-1.614, 2.895, 12.888], [-1.37, 7.818, 12.878], [-3.53, 11.29, 12.917], [-1.506, 5.375, 14.066], [0.813, 6.68, 14.109], [-1.297, 10.193, 14.138], [-3.617, 8.871, 14.161], [2.817, 3.098, 14.145], [0.5, 1.779, 14.177], [-1.668, 2.91, 15.627], [0.644, 4.241, 15.545], [-3.705, 6.435, 15.55], [-1.399, 7.768, 15.596], [-5.765, 9.982, 15.615], [-3.459, 11.313, 15.618], [2.819, 3.118, 16.987], [0.51, 1.793, 16.991], [0.765, 6.674, 16.994], [-1.542, 5.339, 16.959], [-1.26, 10.199, 16.981], [-3.574, 8.867, 17.01], [0.638, 4.247, 18.409], [-1.663, 2.915, 18.436], [-1.408, 7.772, 18.455], [-3.711, 6.436, 18.443], [-3.46, 11.3, 18.439], [-5.777, 9.973, 18.426]]}}], "notes_on_the_results": {"notes": ["the search could add or remove atoms at the chemical potentials given, as if from a reservoir, and the interface energy includes what that gained; had the two crystals been their only source, with pure elements left over, the same cells would give 2.24 J/m², or less if those elements reacted in turn"]}, "run_times": ["structure search with the learned potential PET-MAD, 3 runs (74 to 222 atoms): 383 to 847 s each on 16 vCPUs (AMD EPYC, Intel Xeon).", "r²SCAN relaxation in our DFT code, 2 runs (190 to 222 atoms): 325 to 458 s each on 16 vCPUs (AMD EPYC).", "r²SCAN single point in our DFT code (222 atoms): 1,037 s on 16 vCPUs (AMD EPYC).", "r²SCAN single point in our DFT code (190 atoms): 176 s on 16 vCPUs (AMD EPYC)."]}